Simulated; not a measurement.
{"formula": "ZnSb2", "space_group": "P4_32_12", "property": "band gap under pressure", "method": {"name": "r²SCAN+rVV10, from cells of slightly less and more volume with the shape and atoms relaxed, at 0 K", "program": "dft", "known_error": "In our tests of r²SCAN on nine mostly stiff crystals without moments, the gap's dE/d ln V was on average 1.0 eV from the measured one and its dE/dP 7 meV per GPa, though a soft crystal's error per GPa can be many times that."}, "notes": ["The slopes leave out spin–orbit coupling, which can change them.", "The remaining notes are on the crystal's structure and ground state.", "Without spin–orbit coupling, a narrow gap in r²SCAN+rVV10 of a compound of Sb, Te, Hg or Tl can be too wide as well as too narrow."], "caution": "Some of these results are doubtful; see the notes after them.", "structure": {"cell": {"a": 5.919, "c": 20.995}, "sites": [["Zn", "8b", 0.1472, 0.3481, 0.1971], ["Sb", "8b", 0.0192, 0.9818, 0.6262], ["Sb", "8b", 0.1609, 0.6718, 0.452]], "relaxed_in": "r²SCAN+rVV10", "starting_structure": "a guess, made by putting other elements into another crystal's structure, and relaxing or resizing it with learned potentials"}, "values": {"gap_slope_with_pressure_meV_per_GPa": -3.6, "gap_slope_with_log_volume_eV": 0.17, "least_direct_gap_slope_with_log_volume_eV": -2.52, "hydrostatic_bulk_modulus_GPa": 47.0}, "ground_state": {"method": "r²SCAN+rVV10", "program": "dft", "energy_above_hull_meV_per_atom": 10, "band_gap_eV": 0.98, "band_gap_with_spin_orbit_eV": 0.9, "magnetic_order": "none"}, "notes_on_the_results": {"notes": ["With 2% less and more volume (steps of 0.02 in ln V), and the shape and atoms relaxed, the pressure changes by +0.98 and −0.90 GPa, which is a bulk modulus of 47.0 GPa. Each 1% of volume changes a by 0.31% and c by 0.38%.", "The r²SCAN+rVV10 gap changes by −5 meV when squeezed and by +2 meV when stretched, so dE/d ln V is 0.17 eV and dE/dP is −3.6 meV per GPa. The two sides differ, so that slope is rough.", "The least direct gap changes by +51 meV when squeezed and by −49 meV when stretched, so its dE/d ln V is −2.52 eV and its dE/dP is 53.6 meV per GPa.", "A slope of under 1 eV in the volume is within the method's error, so even its sign is unsure.", "The remaining notes are on the crystal's structure and ground state.", "The crystal lies 10 meV per atom above another structure of this formula, one built by analogy with a form of ZnAs₂, in space group P2_1/c."]}, "run_times": {"this_property": ["r²SCAN+rVV10 relaxation in a fixed cell, 5 runs (24 atoms, 50 k-points): from 24 s (1 step) to 43 s (4 steps) on 16 vCPUs (AMD EPYC), summing to 2.8 min.", "r²SCAN+rVV10 single point with band energies, 3 runs (24 atoms, 16 k-points, bands at 21 k-points): 17 to 22 s each on 16 vCPUs (AMD EPYC), summing to 59 s.", "Together these used 60 vCPU-minutes."]}}